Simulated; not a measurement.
{"formula": "CsOH", "space_group": "Pnma", "property": "spin–orbit splittings at the band edges", "method": {"name": "r²SCAN with spin–orbit coupling", "program": "dft", "known_error": "In our tests on 11 semiconductors with no atom heavier than tellurium, r²SCAN's split-off energies were typically 5% under the measured ones (in Carrier and Wei, arXiv:cond-mat/0403409), while its gaps are usually too narrow, and its spin splittings have had only one test against measurement (Sakano et al., arXiv:1205.3005)."}, "notes": ["The bands, and so the gap, were made self-consistent with spin–orbit coupling, with no atom moved.", "The crystal has an inversion, which with time reversal keeps every level twofold, so no band's spins are split.", "Coordinates of k are in the reciprocal axes of the conventional cell.", "The remaining notes are on the crystal's structure and ground state.", "The gap in r²SCAN is typically 20 to 30% too narrow, by our tests."], "structure": {"cell": {"a": 4.502, "b": 4.332, "c": 11.414}, "sites": [["Cs", "4c", 0.2466, 0.25, 0.1117], ["O", "4c", 0.222, 0.25, 0.844], ["H", "4c", 0.377, 0.25, 0.7849]], "relaxed_in": "r²SCAN", "starting_structure": "a calculated one from the Materials Cloud three-dimensional crystals database, as copied in the data set Massive Atomic Diversity"}, "values": {"r²SCAN_gap_without_the_coupling_eV": 4.53, "r²SCAN_gap_with_the_coupling_eV": 4.52, "valence_top_at": "zone-boundary point k = (0.5, 0.5, 0.5)", "conduction_bottom_at": "Γ", "valence_spin_splitting_meV": 0, "valence_spin_splitting_coefficient_α_eV_Å": 0, "conduction_spin_splitting_meV": 0, "conduction_spin_splitting_coefficient_α_eV_Å": 0}, "ground_state": {"method": "r²SCAN", "program": "dft", "energy_above_hull_meV_per_atom": 0, "magnetic_order": "none"}, "notes_on_the_results": {"notes": ["Without the coupling, the conduction edge at Γ has three levels within 77 meV. With it, the second pair of levels there lies 23 meV higher than the first, and the third 77 meV higher. The closest fit to one threefold level has a split-off energy of 9.3 meV. That doesn't count as a value, since unrelated levels can fit so small an energy by chance.", "Without the coupling, the valence edge isn't a threefold level that lies clear of the other bands, so it gets no split-off energy."]}, "run_times": {"this_property": ["r²SCAN+SOC single point with band energies (12 atoms, 48 k-points, with a search for the band edges over many further k-points): 9 s on 16 vCPUs (AMD EPYC)."]}}